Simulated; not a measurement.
{"step": "SiClI3* → SiI3* + Cl*", "face": "TiSi(210)", "about": "Part of a network of reactions for the thermal atomic layer deposition of TiSi on itself. The slab was cut from the crystal at rev-vdW-DF2's lattice (a = 6.520, b = 3.632, c = 4.994 Å), and is 8.2 Å thick, with its lowest 56% of atoms held and Si outermost. In rev-vdW-DF2 it had the lowest surface energy of 38 endings of 9 low-index faces that aren't polar, each in its smallest cell, at chemical potentials midway between those of the film's equilibria with its two neighbouring solids. In rev-vdW-DF2's tests of this slab with Cl, CO and an adatom, a finer k-mesh than the energies' moved an energy of adsorption by up to 0.005 eV (0.3%), a wider cell (where the site was the same) by 0.006 eV (0.4%), and more held layers by 0.03 eV (1.6%), where the percentages are of those energies' mean size.", "method": "Plane-wave PAW DFT in our DFT code. rev-vdW-DF2 made the structures and vibrations, from starts that learned potentials proposed, and r²SCAN+rVV10, optB88-vdW and RPBE are single points on those structures. optB88-vdW is close kin to rev-vdW-DF2, so their agreement shows little, and RPBE has no dispersion, so it binds large fragments too weakly. A star marks what is adsorbed. Each fragment is alone in its cell on a clean face, where a film that grows is crowded and rough. Energies are electronic, with no zero-point energy unless they say so. The slab is Ti32Si32, with its lowest 36 atoms held, in a cell of 0.97 nm² by 27.5 Å, with a dipole correction. Its k-mesh is 2×2 shifted for structures and 3×3 shifted for energies, which are extrapolated from a Gaussian smearing of 0.2 eV. Each energy had a search for lower electronic states. rev-vdW-DF2's also tested for a magnet, and the other methods have spin only where it found one. Wavenumbers are with the slab held still, so by the reduced mass the stretch of a bond to one of its atoms is too low, by up to about half where that atom is much the lighter. Reactants and products are each at their lowest found, and apart, from runs that aren't among those timed here. For a metal complex that any cycle doses, a whole silane, H2, O2, O3 and N2O, that is only among the forms in which it lands from the gas. Free molecules and solids were relaxed in rev-vdW-DF2 too, in cells and meshes of their own, and each method has one cutoff for them and the slab. Atoms count as bonded within 1.22 times the sum of their covalent radii plus 0.1 Å, and hollows of different stacking aren't told apart.", "search": "The learned potential PET-MAD began 18 scans and 40 guesses with the bonds half made, and refined the lowest, which it also tried at 24 other places. Another learned potential climbed from 32 copies of the lowest tops. DFT tried 2 of the lowest paths, and a lower one may exist. Moves between sites and conformers are taken to be faster than the step. One calculator jumped between all these structures, which is the likely cause of any warning on its trajectory's energy.", "known_errors": ["Against 15 barriers of small molecules on Ru, Rh, Ir and NiAl, derived from measurements (three are those of functionals that match molecular beams, one of them RPBE), the mean absolute error was 0.41 eV (46% of the mean size) in rev-vdW-DF2, 0.50 (55%) in r²SCAN+rVV10, 0.35 (39%) in optB88-vdW and 0.16 (18%) in RPBE. On average rev-vdW-DF2 put the 7 from the gas 0.56 eV (77%) too low, the 5 splittings on the surface 0.29 eV (31%) too low and the 3 recombinations 0.28 eV (22%) too high. In rev-vdW-DF2, 29 differences between them of over 0.2 eV (0.87 on average) were 58% off, and 86% had the right sign. So rev-vdW-DF2 missed our pass mark (0.2 eV and 25%, with differences under 50% off and 85% right in sign). RPBE met it. Trends between faces are barely tested. No measured case had a halogen, a precursor or a large ligand, or was on Mo or a silicide.", "A random 162 steps were searched again on PET-MAD alone, about three times as hard and from another seed. In rev-vdW-DF2 its top was over 0.1 eV lower (about 14% of a typical barrier) in 24, and that much higher in 11. Only 10 of the lower ones were converged saddles that lead to the products, and those were at most 0.5 eV lower.", "As a test of the program alone, VASP made r²SCAN+rVV10 single points on the same structures for 1099 steps of smaller fragments without spin. Its barriers differed from our DFT code's by a mean 0.004 eV (0.6% of their mean size), and by at most 0.03."], "outcome": "In DFT a rough band between a minimum of the reactants and one of the products showed no saddle above both, so the top is the highest minimum on it.", "top_above_the_reactants_eV": {"r²SCAN+rVV10": 0.19, "optB88-vdW": 0.09, "RPBE": 0.59}, "top_above_the_free_molecule_eV": {"rev-vdW-DF2": -2.33, "r²SCAN+rVV10": -1.96, "optB88-vdW": -2.37, "RPBE": -0.21, "range": "2.16 eV, 126% of their mean size (0.41 eV without RPBE)", "signs": "agree"}, "reaction_energy_eV": {"rev-vdW-DF2": -0.62, "r²SCAN+rVV10": -0.57, "optB88-vdW": -0.66, "RPBE": -0.49, "range": "0.17 eV, 29% of their mean size (0.09 eV without RPBE)", "signs": "agree"}, "rates": {"about": "By transition-state theory, at kT/h over the highest in free energy of the top and the two sides, with no tunnelling, diffusion or count of equivalent paths. Where two fragments meet, a constant is per site, and is to be multiplied by both coverages. The adsorbate's atoms vibrate harmonically on a rigid slab, with imaginary modes and those under 50 cm⁻¹ raised to that, which understates the entropy of what is loosely bound.", "°C": [200, 300, 400], "forward": {"rev-vdW-DF2_zero_point_change_to_the_top_eV": -0.01, "rev-vdW-DF2_prefactor_over_the_top_at_300_°C_per_s": "1.8e+13", "log10_rate_constant_per_s": {"rev-vdW-DF2": [13.0, 13.1, 13.1], "r²SCAN+rVV10": [11.3, 11.7, 12.0], "optB88-vdW": [12.4, 12.6, 12.8], "RPBE": [7.0, 8.1, 9.0], "range": [6.0, 5.0, 4.1], "range_without_RPBE": [1.7, 1.4, 1.1]}}, "backward": {"rev-vdW-DF2_zero_point_change_to_the_top_eV": -0.01, "rev-vdW-DF2_prefactor_over_the_top_at_300_°C_per_s": "1.1e+13", "log10_rate_constant_per_s": {"rev-vdW-DF2": [6.1, 7.4, 8.2], "r²SCAN+rVV10": [5.0, 6.5, 7.5], "optB88-vdW": [5.0, 6.5, 7.5], "RPBE": [1.5, 3.6, 5.1], "range": [4.6, 3.8, 3.1], "range_without_RPBE": [1.1, 0.9, 0.7]}}, "from_the_gas": {"about": "Of an ideal gas that is trapped at every collision, and then either leaves or takes this step, on 15 sites a nm².", "collisions_per_site_and_s_at_10_Pa": [3800.0, 3500.0, 3200.0], "log10_chance_per_collision": {"rev-vdW-DF2": [0.0, 0.0, 0.0], "r²SCAN+rVV10": [0.0, 0.0, 0.0], "optB88-vdW": [0.0, 0.0, 0.0], "RPBE": [-1.8, -2.0, -2.0], "range": [1.8, 2.0, 2.0], "range_without_RPBE": [0.0, 0.0, 0.0]}}}, "in_rev-vdW-DF2": {"apart": {"SiClI3*": "Si to 1 Si; I to 1 Ti (×3)", "Cl*": "Cl to 1 Ti", "SiI3*": "I to 1 Ti (×3); Si to 1 Si"}, "along_the_path": {"before": {"eV_against_the_top_on_the_structures_mesh": 0.0, "parting_Cl1–Si2_Å": 2.73, "bonded": "Cl to 2 Ti; Si to 1 Si; I to 1 Si and 2 Ti; I to 1 Ti; I to 2 Ti"}, "top": {"eV_against_the_top_on_the_structures_mesh": 0.0, "parting_Cl1–Si2_Å": 2.73, "bonded": "Cl to 2 Ti; Si to 1 Si; I to 1 Si and 2 Ti; I to 1 Ti; I to 2 Ti"}, "after": {"eV_against_the_top_on_the_structures_mesh": -0.23, "parting_Cl1–Si2_Å": 4.08, "bonded": "Cl to 1 Ti; Si to 1 Si; I to 1 Si and 2 Ti; I to 1 Ti; I to 2 Ti"}}, "at_the_top": {"bonds_to_the_slab_Å": {"Cl1–Ti(s)": [2.5, 2.79], "Si2–Si(s)": [2.41], "I3–Ti(s)": [2.93, 3.12], "I3–Si(s)": [3.12], "I4–Ti(s)": [2.71], "I5–Ti(s)": [3.05, 3.12]}, "own_bonds_Å": {"Si2–I3": 2.9, "Si2–I4": 3.06, "Si2–I5": 2.81}, "bader_charge_e": -1.38, "bader_charges_e": {"Cl1": -0.66, "Si2": 0.54, "I3": -0.41, "I4": -0.45, "I5": -0.41}, "work_function_eV": {"clean": 4.59, "with_it": 4.77}, "d_band_centre_of_the_bonded_atoms_when_clean_eV": 1.05, "largest_move_of_a_slab_atom_Å": 0.28, "wavenumbers_cm-1": "28 35 48 53 58 67 76 79 84 100 127 140 148 199 259", "structure_Å": "Cl1 0.00 0.00 1.65; Si2 -1.53 2.18 2.25; I3 1.06 3.48 2.08; I4 -4.27 0.85 2.52; I5 -2.58 4.79 2.10; Ti(s) -1.33 -0.23 -0.79; Ti(s) 1.58 -0.01 -0.29; Si(s) -2.10 2.26 -0.09; Ti(s) 2.33 3.17 -0.75; Ti(s) -0.56 4.45 -0.17; Si(s) 1.73 5.63 -0.07; Ti(s) -4.40 1.10 -0.18; Ti(s) -3.66 4.25 -0.78"}}, "doubts": ["Some of these results are doubtful; see the notes after them."], "notes_on_the_results": {"doubts": ["On PET-MAD the molecule broke as it landed in 54 of 112 tries, so it probably also has a faster way to split than this one."]}, "run_times": ["a search for a fragment's poses with the learned potential PET-MAD (69 atoms): 938 s on 16 vCPUs (Intel Xeon).", "a search for a step's saddles with the learned potential PET-MAD (69 atoms): 1,355 s on 16 vCPUs (AMD EPYC).", "rev-vdW-DF2 search for a saddle and its ends in our DFT code, with the learned potential PET-MAD choosing the steps (69 atoms): 999 s on 16 vCPUs (Intel Xeon).", "rev-vdW-DF2 relaxation of a slab in our DFT code (64 atoms): 52 s on 16 vCPUs (Intel Xeon).", "rev-vdW-DF2 single point on a slab in our DFT code, with a search for lower electronic states, 3 runs (64 to 69 atoms): 33 to 312 s each on 16 vCPUs (AMD EPYC, Intel Xeon).", "r²SCAN+rVV10 single point on a slab in our DFT code, with a search for lower electronic states, 2 runs (64 to 69 atoms): 89 to 96 s each on 16 vCPUs (AMD EPYC).", "optB88-vdW single point on a slab in our DFT code, with a search for lower electronic states, 2 runs (64 to 69 atoms): 43 to 53 s each on 16 vCPUs (Intel Xeon).", "RPBE single point on a slab in our DFT code, with a search for lower electronic states, 2 runs (64 to 69 atoms): 30 to 33 s each on 16 vCPUs (AMD EPYC).", "searches for saddles and their ends with a learned potential, and not DFT (69 atoms): 14 s on one shared H100.", "rev-vdW-DF2 force constants of an adsorbate by finite differences in our DFT code (69 atoms): 613 s on 16 vCPUs (AMD EPYC)."]}